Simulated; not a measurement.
{"formula": "Y3Cu3Al", "space_group": "C2/m", "property": "relaxed structure and formation energy", "method": {"name": "r²SCAN", "program": "dft", "known_error": "On alloys and other crystals with few anions or none in our tests, it missed measured formation enthalpies by 0.05 eV per atom and volumes by 1.5% on average. Its competing phases and elements may have used any of our builds. Put on one zero, their energies agreed within 0.13 meV per atom in nine of ten, but about one magnetic run in fifty ended in another state."}, "notes": ["A learned potential took the relaxation's first steps, and DFT finished it. No distortion of lower symmetry was looked for, except any that an order of spins or orbitals brings, so the crystal may be unstable against one.", "In our tests the cohesive energies of 22 transition metals missed by 0.4 eV per atom on average, and a compound carries its elements' errors in proportion.", "The states at the Fermi level are averaged over about 0.1 eV.", "A label such as Y1 counts that element's sites, in the structure's order.", "The formation energy is relative to hcp Y (ferromagnetic in r²SCAN, unlike the real metal; the moments lower that metal by about 40 meV per Y atom), fcc Cu and fcc Al.", "Our list of phases has no other structure of this formula, so none was compared."], "structure": {"cell": {"a": 10.726, "b": 4.099, "c": 14.12, "beta": 109.77}, "sites": [["Y", "4i", 0.0195, 0, 0.3801], ["Y", "4i", 0.1086, 0, 0.9213], ["Y", "4i", 0.2407, 0, 0.2305], ["Cu", "4i", 0.3753, 0, 0.457], ["Cu", "4i", 0.4015, 0, 0.9223], ["Cu", "4i", 0.4552, 0, 0.7628], ["Al", "4i", 0.2559, 0, 0.5857]], "relaxed_in": "r²SCAN", "before_relaxation": {"source": "a calculated one from the Alexandria database", "space_group": "C2/m", "cell": {"a": 10.513, "b": 4.186, "c": 14.276, "beta": 109.84}, "sites": [["Y", "4i", 0.024, 0, 0.3827], ["Y", "4i", 0.1051, 0, 0.9213], ["Y", "4i", 0.2464, 0, 0.2314], ["Cu", "4i", 0.3717, 0, 0.4568], ["Cu", "4i", 0.3957, 0, 0.9222], ["Cu", "4i", 0.4577, 0, 0.7644], ["Al", "4i", 0.2564, 0, 0.5929]]}}, "values": {"formation_energy_eV_per_atom": -0.296, "energy_above_hull_meV_per_atom": 49, "cohesive_energy_eV_per_atom": 4.24, "band_gap_eV": 0.0, "states_at_fermi_level_per_eV_per_atom": 0.74, "unenhanced_sommerfeld_coefficient_mJ_per_K2_per_mol_of_atoms": 1.75, "density_g_per_cm3": 5.51, "volume_Å3_per_atom": 20.87, "magnetic_order": "antiferromagnetic", "kind_of_order_is_decided_in_this_method": true, "net_moment_μB_per_formula_unit": 0.0, "dimensions_of_bonding": 3, "is_polar": false, "nearest_neighbours_Å": {"Cu–Al": 2.44, "Cu–Cu": 2.48, "Y–Cu": 2.95}, "neighbours": {"Y1": "6 Cu (2 at 2.95, 2 at 2.99 and 2 at 3.00 Å), 4 Al (2 at 3.07, 1 at 3.14 and 1 at 3.15 Å) and 4 Y (1 at 3.55, 2 at 3.65 and 1 at 3.67 Å) [1 more Cu at 3.60 Å]", "Y2": "7 Cu at 3.03 to 3.14 Å and 6 Y (1 at 3.63, 4 at 3.71 and 1 at 3.73 Å)", "Y3": "6 Cu at 2.96 to 3.23 Å, 2 Al at 3.30 Å and 6 Y at 3.63 to 3.71 Å", "Cu1": "3 Al (2 at 2.44 and 1 at 2.55 Å), 1 Cu at 2.54 Å and 5 Y (2 at 2.99, 2 at 3.00 and 1 at 3.03 Å)", "Cu2": "2 Cu at 2.48 and 2.51 Å (114° apart) and 7 Y at 2.99 to 3.14 Å", "Cu3": "1 Cu at 2.51 Å, 1 Al at 2.68 Å and 7 Y at 2.95 to 3.23 Å", "Al": "4 Cu (2 at 2.44, 1 at 2.55 and 1 at 2.68 Å), 6 Y at 3.07 to 3.30 Å and 2 Al at 3.14 Å"}, "lowest_mixture_of_other_formulas": [{"formula": "YCu", "space_group": "Pnma", "share_of_atoms": 0.571, "formation_energy_eV_per_atom": -0.242, "structure_is_from": "the Materials Project"}, {"formula": "YCuAl", "space_group": "P-62m", "share_of_atoms": 0.429, "formation_energy_eV_per_atom": -0.483, "structure_is_from": "the Materials Project"}], "energy_above_that_mixture_meV_per_atom": 49}, "notes_on_the_results": {"notes": ["The hull is built from a list of measured and predicted phases of these elements, in the same method. Most of those were relaxed by a learned potential and then loosely by DFT, which in a few left the potential's cell as it was. Unlike the crystal, the competing phases and elements weren't searched for opposed orders of spins that no one atom holds, which could lower some of them.", "Each spin is spread over several atoms or lies between them. The spin density's absolute value adds up to 1.15 μB per formula unit, and the moments within atomic spheres, without their signs, to 0.31. The state that counts as parallel spins has a net moment of 0.97 μB per formula unit. DFT often gives a metal weak moments that the real one lacks, so this one's may not be real."]}, "run_times": {"relaxation_and_ground_state": ["The learned potential PET-MAD, first guess at the structure, which DFT may not use (14 atoms): 13 s on 4 vCPUs (Intel Xeon).", "r²SCAN single point, 2 runs (14 atoms): 32 s (120 k-points, light settings) and 55 s (36 k-points, spin-polarised) on 4 vCPUs (Intel Xeon).", "r²SCAN single point, 9 runs: from 20 s (14 atoms, 120 k-points, spin-polarised, light settings) to 1.9 min (28 atoms, 60 k-points, spin-polarised, light settings) on 16 vCPUs, summing to 7.2 min.", "r²SCAN relaxation, 2 runs (14 atoms, 144 k-points, 8 steps): 31 s (spin-polarised) and 33 s on 16 vCPUs.", "r²SCAN single point, 22 runs (spin-polarised): from 43 s (14 atoms, 64 k-points, light settings) to 8.1 min (28 atoms, 144 k-points) on 4 vCPUs (Intel Xeon), summing to 65 min.", "r²SCAN single point, 6 runs (28 atoms, spin-polarised): from 87 s (192 k-points) to 7.8 min (400 k-points) on 16 vCPUs (Intel Xeon), summing to 25 min.", "r²SCAN relaxation (28 atoms, 144 k-points, spin-polarised, 6 steps): 3.7 min on 16 vCPUs (Intel Xeon).", "r²SCAN single point with band energies (28 atoms, 144 k-points, bands at 132 k-points, spin-polarised): 5.2 min on 16 vCPUs (Intel Xeon).", "Together these used 16 vCPU-hours."]}}